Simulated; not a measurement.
{"property": "XPS core-level shifts at a defect", "host": "monoclinic HfO₂", "formula": "HfO2", "space_group": "P2_1/c", "defect": "F on a site of O next to N on a site of O", "symbol": "F_O–N_O(0)", "charge": 0, "series": ["Core-level shifts of F in monoclinic HfO₂", "Core-level shifts of N in monoclinic HfO₂", "Core-level shifts of the host's atoms around a guest on a site of O next to N on a site of O in monoclinic HfO₂"], "method": "Every value is calculated by DFT, and not measured, in the plane-wave PAW program VASP 6.6.1. The cell has 144 sites, on a lattice from r²SCAN in our DFT code, with one mean-value k-point, a cutoff of 410 eV and the PAW files F, Hf_sv_GW, N and O. The start is the lowest state of this charge in an earlier search of many sites, shapes and spins, in r²SCAN and HSE06. Its relaxation is in the meta-GGA r²SCAN, as a closed shell. That state's bonds, charges and core levels are used to choose at most three atoms, within 5.5 Å of the defect. On that structure, r²SCAN, the screened hybrid HSE06 and the GGA PBEsol give each one's binding energy as the difference of two total energies (ΔSCF), without and with a whole core hole. Its electron leaves the cell, the valence electrons relax, and the atoms and the other core electrons are held. The hole has no spin, and there is no spin–orbit coupling. Such an energy holds a constant of the PAW file, so only its shift is given, from a reference in the same supercell. Our own code aligns each cell with the perfect one by its far atoms' core levels, and takes out the potential of a charged defect's images, as Kumagai and Oba's point charges (Phys. Rev. B 89, 195205) in the crystal's calculated static permittivity. Bader charges are from critic2, with the smooth valence density summed in the whole density's basins, so they can differ from all-electron ones. The warm-ups start from neutral atoms' density, which in a charged cell draws a harmless warning from VASP's mixer (BRMIX).", "definitions": "A positive shift is to a higher binding energy. It's that between two peaks of one sample, with one Fermi level, in the limit of few defects. A defect that moves the Fermi level also moves all the peaks together, which isn't counted. A charged defect's own potential is counted, with no screening by free carriers or by a nearby defect of the other sign. The initial-state part is from the Kohn–Sham core level in the ground state, and the screening part is the rest, which is negative where the electrons screen the hole better than at the reference. The final state is the one that an SCF with a closed shell reached, and there are no satellites, widths or intensities. Few atoms lie beside a dilute defect, so a shift doesn't show that its peak could be seen. A small v is a vacancy.", "lab_check": "This method missed its lab check, whose mark was a mean miss of 25%. On 36 shifts of a host's atom with one or two known bonds changed, r²SCAN's mean miss was 0.63 eV, or 56% of the measured shifts' mean size (59% in HSE06 and 52% in PBEsol). Of the 34 that were measured at 0.3 eV or more, it gave 33 the right sign and 1 almost no shift, but it gave the smaller shift of Si–H in silicon the wrong sign. All are lines of O, C, Si, Ge or As, so no metal's line was checked, and none was measured at a lone defect in a bulk crystal. They are of the same bond at a surface, at an interface or in a film, where its strain, screening and charge differ. Our shift was too large in 13 of the 14 where our defect was charged (mostly O–H), and too small in 15 of the 22 where it was neutral. On 6 shifts between two forms of a guest, mostly in heavily doped or implanted samples, r²SCAN's mean miss was 2.55 eV (89%), with every sign right. Most of that miss is from two shifts in SiO₂ between forms of opposite charge, which it made about 2.5 times too large.", "known_error": "In our tests in r²SCAN, a cell about twice as large moved 35 shifts at 16 charged defects by a mean 0.02 eV (1.5% of their mean size) and at most 0.08, and 12 shifts at 6 neutral ones by a mean 0.04 eV (6%) and at most 0.15, at a deep defect in silicon. A cutoff of 600 eV with harder PAW files for the light elements moved 20 shifts by a mean 0.01 eV (0.7%). Like atoms' core levels in the perfect cells differ by up to 0.04 eV, and mostly by under 0.01, so a shift of under 0.1 eV means little. Searching 61 defects again, with three times the random moves, found a lower state at 7 of their 183 stable charges (4%).", "notes": ["In our tests on a few gas molecules, this PAW file for Hf, with its frozen core, made Hf 4f shifts from the HfO₂ molecule's line about 0.3 eV (19%) larger than all-electron ΔSCF's in PySCF."], "lines": [{"line": "F 1s", "atom": "F1", "which": "the defect's own F", "neighbours_in_r²SCAN": "3 Hf at 2.11 to 2.31 Å, 3 O at 2.53 to 2.71 Å and 1 N at 2.54 Å", "Bader_charge_in_r²SCAN_e": -0.79, "against": "the line of F_O(+1) in the same crystal", "shift_eV": {"r²SCAN": -0.45, "HSE06": -0.47, "PBEsol": -0.42}, "agreement_between_methods": "The three methods agree on the sign. They span 0.05 eV, or 11% of their mean size.", "parts_in_r²SCAN_eV": {"initial_state": -0.41, "screening": -0.04}, "alignment_and_images_included_in_r²SCAN_eV": -0.18, "reference_sites_in_r²SCAN": [{"neighbours": "3 Hf at 2.15 to 2.28 Å and 6 O at 2.48 to 2.77 Å", "Bader_charge_e": -0.79}]}, {"line": "N 1s", "atom": "N2", "which": "the defect's own N", "neighbours_in_r²SCAN": "4 Hf at 2.11 to 2.19 Å, 1 F at 2.54 Å and 3 O at 2.63 to 2.72 Å", "Bader_charge_in_r²SCAN_e": -1.7, "against": "the line of N_O(-1) in the same crystal", "shift_eV": {"r²SCAN": 0.37, "HSE06": 0.38, "PBEsol": 0.35}, "agreement_between_methods": "The three methods agree on the sign. They span 0.03 eV, or 8% of their mean size.", "parts_in_r²SCAN_eV": {"initial_state": 0.36, "screening": 0.01}, "alignment_and_images_included_in_r²SCAN_eV": 0.18, "reference_sites_in_r²SCAN": [{"neighbours": "4 Hf at 2.10 to 2.17 Å and 4 O at 2.57 to 2.70 Å", "Bader_charge_e": -1.7}]}, {"line": "Hf 4f", "atom": "Hf3", "which": "the Hf whose bonds the defect changes most, or one of several such, which is on or near a site of its own, 2.1 Å from the nearest part of the defect", "neighbours_in_r²SCAN": "5 O at 2.05 to 2.23 Å, 1 N at 2.11 Å and 1 F at 2.31 Å", "Bader_charge_in_r²SCAN_e": 2.6, "against": "the line of Hf in the perfect crystal", "shift_eV": {"r²SCAN": -0.22, "HSE06": -0.22, "PBEsol": -0.19}, "agreement_between_methods": "The three methods agree on the sign. They span 0.03 eV, or 14% of their mean size.", "parts_in_r²SCAN_eV": {"initial_state": -0.12, "screening": -0.1}, "alignment_and_images_included_in_r²SCAN_eV": 0.01, "reference_sites_in_r²SCAN": [{"neighbours": "7 O at 2.04 to 2.25 Å", "Bader_charge_e": 2.65}]}], "structure_in_r²SCAN": {"shape": "One F lies on a 3-fold site of O, with 3 Hf at 2.11 to 2.31 Å, 3 O at 2.53 to 2.71 Å and 1 N at 2.54 Å. One N lies on a 4-fold site of O, with 4 Hf at 2.11 to 2.19 Å, 1 F at 2.54 Å and 3 O at 2.63 to 2.72 Å. Those two atoms are 2.54 Å apart. The site of O that holds F is of kind 2 of 2, which has 3 Hf at 2.04 to 2.14 Å in the perfect crystal. The site of O that holds N is of kind 1 of 2, which has 4 Hf at 2.14 to 2.25 Å in the perfect crystal.", "largest_force_eV_per_Å": 0.02, "triplet_above_the_closed_shell_at_this_structure_and_k_point_eV": 4.66, "nearest_and_most_shifted_atoms": {"columns": "atom, x, y and z (Å from the defect's middle), Bader charge (e), and initial-state shift (eV; F 1s, Hf 4f, N 1s and O 1s) from its own site in the perfect crystal, or for one of the defect's own atoms from its reference", "rows": ["F1 1.166 0.214 0.452 -0.79 -0.41", "N2 -1.165 -0.214 -0.452 -1.70 +0.36", "Hf3 0.240 0.924 -1.538 +2.60 -0.12", "Hf4 2.885 1.412 0.702 +2.65 +0.19", "Hf5 -1.896 -1.650 -1.865 +2.61 -0.22", "Hf6 -0.238 -1.322 1.153 +2.62 -0.01", "Hf7 -2.304 1.282 0.663 +2.62 -0.19", "O8 2.012 1.990 -1.142 -1.30 -0.03", "O9 -0.794 -2.805 -0.255 -1.35 -0.03", "O10 0.619 -0.547 2.964 -1.30 +0.02", "O11 -1.746 -0.147 2.169 -1.35 -0.05", "O12 1.575 -2.302 1.373 -1.30 -0.01", "O13 -0.839 -0.120 -3.147 -1.35 +0.04", "O14 -0.755 2.492 -0.304 -1.35 -0.05", "O15 1.479 -0.573 -2.184 -1.30 -0.01", "O16 1.581 2.801 1.419 -1.30 +0.08", "O17 -1.235 -2.794 2.336 -1.35 +0.18", "O18 3.924 2.405 2.321 -1.35 +0.16", "O19 4.366 2.479 -0.282 -1.34 +0.20", "O20 -3.515 2.848 1.403 -1.30 -0.18"]}, "references": {"F_O(+1)": "One F lies on a 3-fold site of O, with 3 Hf at 2.15 to 2.28 Å and 6 O at 2.48 to 2.77 Å. The site of O that holds F is of kind 2 of 2, which has 3 Hf at 2.04 to 2.14 Å in the perfect crystal.", "N_O(-1)": "One N lies on a 4-fold site of O, with 4 Hf at 2.10 to 2.17 Å and 4 O at 2.57 to 2.70 Å. The site of O that holds N is of kind 1 of 2, which has 4 Hf at 2.14 to 2.25 Å in the perfect crystal."}, "primitive_cell_Å": ["5.1136 0.0000 -0.0068", "0.0000 5.1816 0.0000", "-0.8647 0.0000 5.2237"], "supercell_matrix": [[-1, 2, -1], [1, 2, 1], [2, -1, -1]], "nearest_image_Å": 12.4}, "run_times": ["r²SCAN relaxation in VASP, with core levels and a triplet's single point, 2 runs (144 atoms): 472 to 603 s each on 16 vCPUs (AMD EPYC).", "r²SCAN relaxation of the perfect cell in VASP, with core levels and Bader charges (144 atoms): 341 s on 16 vCPUs (AMD EPYC).", "r²SCAN relaxation in VASP, with core levels, a triplet's single point and Bader charges (144 atoms): 707 s on 16 vCPUs (AMD EPYC).", "r²SCAN single point in VASP, and its Bader charges in critic2, 4 runs (144 atoms): 270 to 368 s each on 16 vCPUs (AMD EPYC, Intel Xeon).", "r²SCAN single points without a core hole and with each, in VASP, from a semilocal warm-up, 5 runs (144 atoms): 404 to 1,602 s each on 16 vCPUs (AMD EPYC, Intel Xeon).", "HSE06 single point without a core hole, in VASP, from a semilocal warm-up, 4 runs (144 atoms): 1,096 to 1,950 s each on 16 vCPUs (AMD EPYC, Intel Xeon).", "HSE06 single point with a core hole, in VASP, from a semilocal warm-up, 8 runs (144 atoms): 1,105 to 2,022 s each on 16 vCPUs (AMD EPYC, Intel Xeon).", "PBEsol single points without a core hole and with each, in VASP, from a semilocal warm-up, 5 runs (144 atoms): 345 to 549 s each on 16 vCPUs (AMD EPYC).", "PBEsol single point without a core hole, in VASP, from a semilocal warm-up (144 atoms): 222 s on 16 vCPUs (AMD EPYC)."]}